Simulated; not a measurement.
{"formula": "Pd2HfSn", "space_group": "Fm-3m", "property": "optical response and colour of a metal", "method": {"name": "r²SCAN", "program": "dft", "known_error": "In our tests on 21 metals, its reflectance near 633 nm missed the measured one by 4 percentage points in the median, but by 19 to 28 in copper, TiN and AuAl₂, and in an earlier test by 38 in VN."}, "notes": ["The spectrum is that of independent particles, without local fields or spin–orbit coupling. The free electrons' damping isn't calculated, but taken as 0.1 eV. The transitions between bands are smeared by 0.1 eV, and their lifetimes, which would smooth peaks and dips, are left out.", "A reflectance is a flat surface's at normal incidence, and the colour is that of its mirror reflection in daylight. They and ε are means over polarisations. The film is free-standing and has that mean ε, and the sunlight is AM1.5G. The sphere is far smaller than the wavelength, and a value for a range is a mean over photon energy. The dip is the lowest clear local minimum from 390 to 750 nm, and its place is only rough.", "The lowest plasmon is taken as the first energy at which ε₁ rises through zero with an ε₂ under 2, or under 5 if that zero is sharp. The strongest peak of energy loss can lie far higher. Over 8 eV ε₁ often grazes zero, so the plasmon can be many eV wide, and another zero could have counted. Its energy hasn't been tested against measurement."], "structure": {"cell": {"a": 6.56}, "sites": [["Pd", "8c", 0.25, 0.25, 0.25], ["Hf", "4a", 0, 0, 0], ["Sn", "4b", 0.5, 0.5, 0.5]], "relaxed_in": "r²SCAN", "starting_structure": "a calculated one from the Materials Cloud three-dimensional crystals database, as copied in the data set Massive Atomic Diversity"}, "values": {"unscreened_plasma_energy_of_free_electrons_eV": 4.34, "lowest_plasmon_eV": 13.27, "interband_onset_eV": null, "reflectance_percent": {"450 nm": 37, "550 nm": 50, "633 nm": 53, "650 nm": 53}, "permittivity_at_633_nm": {"ε1": 2.1, "ε2": 21}, "dip_in_reflectance": {"wavelength_nm": 480, "reflectance_percent": 36}, "interband_ε2": {"0.5 eV": 14, "0.75 eV": 12, "1 eV": 11, "1.25 eV": 19, "1.5 eV": 23, "2 eV": 20, "3 eV": 13, "5 eV": 16}, "colour_CIELAB": {"L*": 75, "a*": 1, "b*": 12, "C*": 12}, "sunlight_absorbed_by_an_opaque_piece_percent": 50, "daylight_through_a_10_nm_film_percent": 29, "absorption_of_a_small_sphere_in_water_um2_per_um3": {"400 to 700 nm": 15, "700 to 1350 nm": 5.1}, "mean_interband_ε2_from_800_to_2500_nm": 15}, "ground_state": {"method": "r²SCAN", "program": "dft", "energy_above_hull_meV_per_atom": 59, "magnetic_order": "none"}, "notes_on_the_results": {"notes": ["The mean ε₁ first rises through zero at 0.90 eV, but with an ε₂ of 14 that is too damped to count as a plasmon. The lowest zero that is sharp, or has little loss, is the plasmon at 13.27 eV.", "Up to 8 eV, the mean ε₂ of the transitions between bands has local peaks of 23 at 1.5 eV and 16 at 4.9 eV. It is already over 1 at 0.3 eV, the lowest energy that is looked at, so no onset is given. A clear window, in which it stays under 1 just above the plasmon, is looked for only where the plasmon lies under 5 eV.", "Between 0.5 and 5 eV, a small sphere of it in water absorbs with its most prominent peak at 2.45 eV, where its cross-section for each volume is 21 μm² per μm³ and ε is 1.2 + 11i. By 5 eV that cross-section has risen further, to 32. The sphere's plasmon needs ε₁ near −3.5 and a small ε₂."]}, "run_times": {"this_property": ["r²SCAN single point with independent-particle optics (4 atoms, 1,024 k-points, 37 empty bands): 1.8 min on 4 vCPUs (AMD EPYC)."]}}